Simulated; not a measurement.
{"formula": "KAsSe2", "space_group": "Cc", "property": "the gap in a hybrid whose exact exchange follows the crystal's screening at every distance", "method": {"name": "a range-separated dielectric-dependent hybrid, starting from the crystal as relaxed in r²SCAN+rVV10", "program": "dft", "run_in": "DD-RSH-CAM with spin–orbit coupling", "in_general": "DD-RSH-CAM (Chen et al., 2018, Phys. Rev. Materials 2, 073803) has full exact exchange at short range, and at long range a share 1/ε∞, by r²SCAN. Elements beyond Ni bring spin–orbit coupling, except beside some lanthanides. Zero-point motion is omitted. On 37 semiconductors without O or Cu, at measured cells, its mean error was 0.16 eV, and plain HSE06's 0.22. Many oxides' gaps are 0.5 to 1 eV too wide. The DFT code gives the permittivity, the screening and the levels. Our own scripts fit the range, and find the band edges, taking levels between the k-mesh's points from a like hybrid of shorter range.", "caveats": ["It is sometimes given in P1, a subgroup of this structure's Cc."]}, "values": {"band_gap_by_DD-RSH-CAM_in_eV": 2.83, "excess_of_the_least_direct_gap_over_the_band_gap_by_DD-RSH-CAM_in_eV": 0.12, "electronic_permittivity_by_r²SCAN": 5.14, "inverse_range_of_the_screening_in_Å⁻¹": 1.15}, "structure": {"cell": {"a": 7.72, "b": 10.449, "c": 12.673, "beta": 108.74}, "sites": [["K", "4a", 0, 0.028, 0], ["K", "4a", 0.0606, 0.2808, 0.7653], ["As", "4a", 0.014, 0.4275, 0.4419], ["As", "4a", 0.0683, 0.3412, 0.173], ["Se", "4a", 0.3057, 0.4881, 0.2085], ["Se", "4a", 0.3557, 0.2259, 0.004], ["Se", "4a", 0.3409, 0.0529, 0.7416], ["Se", "4a", 0.3773, 0.1285, 0.4764]], "relaxed_in": "r²SCAN+rVV10", "starting_structure": "a calculated one from the Materials Project"}, "notes_on_the_results": {"notes": ["The DFT code calculated the crystal as relaxed in r²SCAN+rVV10, with no atom moved, and made its orbitals self-consistent in the dielectric-dependent hybrid DD-RSH-CAM. Here its share of exact exchange falls from 100% at short range to 19.5% at long range, and the rest is PBE's. The share is half way down when two electrons are 0.41 Å apart.", "The share at long range is the inverse of the electronic permittivity, which by perturbation theory in r²SCAN is 5.14, the mean of the principal values 4.48, 4.61 and 6.33.", "The inverse range, μ = 1.15 Å⁻¹, is fitted to the screening, as calculated at 2038 wavevectors in the random-phase approximation on r²SCAN's bands.", "Band gap in DD-RSH-CAM, with spin–orbit coupling: 2.83 eV, indirect, from a point near k = (0, 0.35, 0) to a point near k = (0.05, 1, −0.21). The least direct gap is 2.94 eV, at a point near k = (0.05, 1, −0.21). Without the coupling the band gap is 2.91 eV. The change that the coupling makes was found on a coarser k-mesh. Here k is in the reciprocal axes of the conventional cell."]}, "run_times": {"this_calculation": ["r²SCAN DFPT permittivity and Born charges with their ground state (16 atoms, 45 k-points, further k-points of its own for the field's response): 32 s on 16 vCPUs (AMD EPYC).", "RPA@r²SCAN dielectric matrix at one q-point with its ground state (16 atoms, 2 k-points, 2,019 empty bands, 150 eV screening cutoff): 3.0 min on 16 vCPUs (Intel Xeon).", "DD-RSH-CAM single point (16 atoms, 30 k-points): 3.2 min on 32 vCPUs (AMD EPYC).", "DD-RSH-CAM single point (16 atoms, 9 k-points): 73 s on 16 vCPUs (AMD EPYC).", "DD-RSH-CAM's screened stand-in single point with band energies (16 atoms, 30 k-points, bands at 7 k-points): 6.1 min on 32 vCPUs (Intel Xeon).", "DD-RSH-CAM's screened stand-in single point with band energies (16 atoms, 9 k-points, bands at 8 k-points): 3.8 min on 16 vCPUs (Intel Xeon).", "r²SCAN+SOC single point with band energies (16 atoms, 12 k-points, with a search for the band edges over many further k-points): 34 s on 16 vCPUs (AMD EPYC).", "DD-RSH-CAM+SOC single point (16 atoms, 9 k-points): 8.9 min on 16 vCPUs (Intel Xeon).", "DD-RSH-CAM's screened stand-in+SOC single point with band energies (16 atoms, 9 k-points, bands at 3 k-points): 5.2 min on 32 vCPUs (AMD EPYC).", "Together these used 13 vCPU-hours."]}}